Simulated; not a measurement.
{"formula": "Li2MgSnCl6", "space_group": "R3", "property": "orbital make-up of the electronic states", "method": {"name": "r²SCAN, with Löwdin's projections of the states", "program": "our DFT code", "known_error": "In our tests on 61 crystals, our DFT code and VASP agreed within 0.05 eV on a centre and 1 point on a share nine times in ten, but another choice of orbitals often changes a share by 10 to 60% of itself, and typically moves a centre by 0.1 eV, or by 0.3 for an early metal's d and 0.7 for a metal's p."}, "notes": ["Our DFT code projects the states on free atoms' orbitals, made orthogonal by Löwdin's method, and our own script averages over energy, so counts and shares are approximate.", "A shell's centre is the mean energy of the middle 80% of its filled states, over all its element's atoms, and its marks are the means around their 10% and 90% points. Its count includes its share of the bonds, so a formally empty shell has one too.", "Energies are from the valence-band top, and states are counted down to −17 eV. A shell may have gaps between its marks, so its centre is a mean and needn't be a level. Weight in a distant band can pull a mark far out, and the centre too.", "The shares of the highest filled and the lowest empty state are means over any states that are degenerate with them. Those within 0.3 eV can differ, since a flatter band nearby can outweigh that state.", "The rest of the states lies in shells that aren't named, such as most elements' outer s, or in no orbital, as between the atoms. Most metals' empty p shells aren't projected on, so their neighbours' counts and shares take in part of that weight.", "These states are calculated without spin–orbit coupling, which would split Sn 5p.", "The remaining notes are on the crystal's structure and ground state.", "The gap of a halide in r²SCAN is typically 25 to 35% too narrow, by our tests."], "values": {"filled_shells": {"Sn 5s": {"electrons_per_atom": 2.0, "centre_eV": -4.32, "lower_mark_eV": -6.8, "upper_mark_eV": -0.1}, "Sn 5p": {"electrons_per_atom": 1.3, "centre_eV": null, "lower_mark_eV": null, "upper_mark_eV": -2.3}, "Cl 3p": {"electrons_per_atom": 5.7, "centre_eV": -2.48, "lower_mark_eV": -3.9, "upper_mark_eV": -1.4}}, "shares_within_0.3_eV_of_the_valence_band_top_percent": {"Cl 3p": 66, "Sn 5s": 31, "the rest": 3}, "shares_within_0.3_eV_of_the_conduction_band_bottom_percent": {"Sn 5p": 71, "Cl 3p": 14, "the rest": 15}, "shares_of_the_highest_filled_state_percent": {"Cl 3p": 66, "Sn 5s": 32, "the rest": 2}, "shares_of_the_lowest_empty_state_percent": {"Sn 5p": 69, "Cl 3p": 12, "the rest": 19}}, "structure": {"cell": {"a": 6.565, "c": 17.994}, "sites": [["Li", "3a", 0, 0, 0], ["Li", "3a", 0, 0, 0.4929], ["Mg", "3a", 0, 0, 0.6898], ["Sn", "3a", 0, 0, 0.1979], ["Cl", "9b", 0.0044, 0.335, 0.7591], ["Cl", "9b", 0.0182, 0.6257, 0.2663]], "relaxed_in": "r²SCAN", "starting_structure": "a calculated one from the Alexandria database"}, "ground_state": {"method": "r²SCAN", "program": "our DFT code", "energy_above_hull_meV_per_atom": 45, "magnetic_order": "none"}, "notes_on_the_results": {"notes": ["Part of Sn 5p lies far down, among the s bands, which pull its lower mark down to −14.7 eV, and can pull its centre too, which comes out at −4.96 eV, so neither is given as a value."]}, "run_times": {"this_property": ["Our DFT code, r²SCAN single point with density of states (10 atoms, 5×5×5 k-mesh, 10×10×10 k-mesh for the density of states): 37 s on 16 vCPUs (Intel Xeon)."]}}